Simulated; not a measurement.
{"material": "amorphous Ga₄₄Zn₂₇Si₁₆Sn₁₃ oxide", "family": "amorphous oxide semiconductors", "design": {"base": "Ga", "second": "Sn", "second_percent": 13, "third": "Si", "third_percent": 16, "fourth": "Zn", "fourth_percent": 27}, "nominal_atomic_percent": {"Ga": 17.53, "O": 60.16, "Si": 6.37, "Sn": 5.18, "Zn": 10.76}, "method": "One cell of this glass, which learned potentials quenched from the melt and DFT then relaxed. One cell's values scatter about the glass's. Springs kept the hot anions from pairing. So fast a quench leaves more disorder than a real glass has, and the composition may really crystallise or unmix. VASP then calculated the cells in r²SCAN+rVV10 at one k-point, without spin. A cell counts as relaxed if no force is over 0.15 eV/Å. A learned potential proposes how the ions follow a strain or a field, and directions in which it slides are pinned. That can leave one cell's modulus a fifth too high. The moduli are Voigt's averages, an upper bound. Neighbours are counted within 1.32 times the cation's usual distance to its three nearest anions, and their means are over the cations. The mean bond length averages each kind of bond's median. The formation energy is from the elements' crystals and molecules, whose runs had their own cutoff and k-meshes, with no correction. The electrons' responses are plain r²SCAN's. The spectrum is of independent electrons on a finer mesh, with the empty bands raised by HSE06's shift. Tauc's line is fitted where α is 30,000 to 200,000 per cm, and no gap is given where it ends well below the cells' lowest transitions. The index is at 633 nm, from ε∞ in a finite field, with that spectrum's dispersion.", "check_against_measurements": {"summary": "Against measurements on dense films and bulk glasses of oxides and oxynitrides, this method's mean error, and its root-mean-square error in a change, were: density 1% low and 5% (45 cases); Young's modulus 18% low and 21% (29 cases); index 1% high and 3% (34 cases); dielectric constant κ 3% low and 37% (76 cases); Tauc gap 13% low and 23% (31 cases, and 1 with no value). Over amorphous materials of all sorts, they were 1% high and 2% for 50 bond lengths, and 1% high and 13% for 53 coordination numbers. No formation energy or thermal conductivity was compared.", "properties": {"density": {"bar": "met", "least_change_taken_as_resolved": "12%"}, "Young's modulus": {"bar": "missed, with an error in a change of 21% (23% among films), against a bar of 11% and 64% for predicting no change", "least_change_taken_as_resolved": "26%"}, "refractive index": {"bar": "missed, with an error in a change of 4.1% among films, against a bar of 3.5% and 19% for predicting no change", "least_change_taken_as_resolved": "7%"}, "dielectric constant κ": {"bar": "missed, with an error in a change of 37% (45% among films), against a bar of 15% and 90% for predicting no change", "least_change_taken_as_resolved": "57%"}, "mean bond length": {"bar": "missed, with an error in a change of 2.7% among films, against a bar of 2% and 22% for predicting no change", "least_change_taken_as_resolved": "4%"}, "mean coordination number": {"bar": "missed, with an error in a change of 13% (15% among films), against a bar of 10% and 69% for predicting no change", "least_change_taken_as_resolved": "17%"}}}, "atoms_in_the_cell": {"Ga": 18, "O": 62, "Si": 7, "Sn": 5, "Zn": 11}, "density_g_per_cm3": 5.013, "youngs_modulus_gpa": 111.048, "mean_coordination": 4.707, "mean_bond_length_angstrom": 1.917, "formation_energy_ev_per_atom": -2.066, "static_dielectric_constant": 10.18, "refractive_index": 1.866, "bulk_modulus_gpa": 90.701, "shear_modulus_gpa": 42.845, "electronic_dielectric_constant": 3.38, "hse06_gap_between_levels_at_gamma_ev": 3.36, "failures": [], "structure_from_the_learned_potential": {"cubic_cell_side_angstrom": 10.774, "positions_angstrom": {"Ga": [[9.006, 8.934, 1.948], [8.669, 8.029, 5.379], [2.27, 3.477, 8.082], [6.459, 10.364, 0.498], [2.817, 6.382, 0.784], [5.716, 7.873, 6.282], [6.372, 9.054, 3.28], [7.134, 1.746, 8.858], [1.618, 3.812, 2.929], [2.016, 0.659, 9.957], [6.401, 5.434, 1.727], [1.039, 10.494, 2.254], [3.655, 9.366, 1.225], [4.009, 5.883, 8.774], [3.425, 8.798, 8.491], [0.107, 8.538, 7.631], [6.628, 9.63, 8.293], [2.664, 6.672, 6.343]], "O": [[8.425, 1.581, 3.247], [4.739, 9.796, 2.58], [0.831, 1.306, 5.58], [8.85, 1.26, 5.92], [3.442, 0.486, 5.675], [4.06, 2.674, 1.128], [7.051, 3.115, 7.608], [7.105, 8.945, 1.495], [4.376, 6.823, 7.09], [7.129, 6.82, 5.483], [8.944, 1.957, 9.101], [0.008, 9.019, 2.629], [2.981, 10.612, 8.668], [3.048, 5.257, 5.124], [4.913, 9.526, 10.636], [10.568, 5.814, 2.181], [7.593, 5.851, 3.146], [10.269, 9.027, 5.919], [8.075, 4.315, 4.93], [3.533, 2.813, 6.967], [2.631, 5.302, 2.459], [9.09, 10.728, 1.121], [6.917, 8.046, 9.182], [2.213, 10.468, 0.789], [1.916, 8.023, 7.568], [5.045, 8.065, 4.477], [10.519, 10.15, 8.39], [7.418, 10.654, 9.707], [6.187, 1.115, 1.488], [10.058, 7.117, 8.458], [0.526, 3.817, 8.634], [5.342, 5.146, 3.897], [9.426, 7.607, 0.523], [5.925, 4.812, 6.184], [8.211, 8.732, 3.702], [5.762, 2.448, 4.846], [6.993, 6.136, 0.141], [6.194, 10.536, 4.423], [9.239, 2.729, 1.049], [5.389, 4.782, 8.803], [3.704, 7.4, 9.802], [2.199, 10.732, 3.651], [6.277, 0.633, 7.548], [0.361, 1.241, 10.312], [2.385, 5.377, 7.892], [2.355, 7.662, 4.756], [4.91, 6.58, 1.699], [5.837, 2.288, 10.002], [2.735, 2.473, 9.66], [0.026, 3.735, 3.901], [7.424, 8.981, 6.605], [4.934, 9.223, 7.473], [3.286, 4.88, 10.495], [1.506, 3.348, 1.089], [0.069, 1.237, 2.586], [2.689, 2.627, 4.114], [9.715, 5.185, 10.427], [9.976, 6.717, 4.882], [1.104, 6.516, 10.745], [2.772, 7.882, 1.905], [7.817, 5.57, 7.976], [6.424, 3.646, 1.609]], "Si": [[9.34, 1.382, 1.929], [10.432, 6.309, 0.681], [5.666, 2.514, 0.789], [6.788, 5.393, 4.722], [2.909, 3.386, 0.261], [2.238, 1.134, 4.792], [6.55, 4.631, 7.725]], "Sn": [[10.23, 3.054, 10.154], [9.472, 5.211, 3.716], [4.288, 3.695, 5.245], [8.324, 6.673, 9.528], [3.737, 6.66, 3.507]], "Zn": [[4.295, 0.826, 7.378], [9.484, 0.137, 9.847], [4.111, 9.982, 4.401], [0.54, 8.133, 4.295], [5.697, 7.63, 10.768], [10.325, 0.321, 6.743], [6.461, 1.409, 3.389], [0.673, 5.824, 8.861], [7.351, 0.048, 5.865], [7.499, 2.668, 5.805], [10.06, 1.945, 4.453]]}}, "structure_relaxed_by_dft": {"cubic_cell_side_angstrom": 10.755, "positions_angstrom": {"Ga": [[8.986, 8.915, 1.941], [8.668, 8.023, 5.384], [2.248, 3.461, 8.042], [6.446, 10.343, 0.494], [2.826, 6.381, 0.766], [5.715, 7.852, 6.274], [6.358, 9.013, 3.268], [7.115, 1.75, 8.848], [1.609, 3.8, 2.907], [1.983, 0.646, 9.918], [6.384, 5.415, 1.733], [1.028, 10.485, 2.237], [3.641, 9.352, 1.213], [3.993, 5.856, 8.763], [3.435, 8.784, 8.492], [0.124, 8.533, 7.641], [6.622, 9.615, 8.275], [2.658, 6.658, 6.335]], "O": [[8.391, 1.593, 3.275], [4.733, 9.783, 2.565], [0.857, 1.331, 5.603], [8.855, 1.251, 5.939], [3.454, 0.486, 5.66], [4.009, 2.644, 1.128], [7.042, 3.112, 7.587], [7.082, 8.899, 1.474], [4.374, 6.805, 7.089], [7.124, 6.811, 5.469], [8.921, 1.983, 9.115], [0.008, 9.002, 2.615], [2.969, 10.594, 8.632], [3.045, 5.248, 5.1], [4.895, 9.517, 10.59], [10.565, 5.81, 2.185], [7.592, 5.84, 3.136], [10.27, 9.038, 5.921], [8.073, 4.316, 4.927], [3.535, 2.812, 6.939], [2.64, 5.279, 2.436], [9.041, 10.725, 1.145], [6.903, 8.026, 9.169], [2.194, 10.44, 0.769], [1.922, 8.011, 7.564], [5.039, 8.032, 4.458], [10.553, 10.157, 8.411], [7.422, 10.634, 9.691], [6.159, 1.105, 1.491], [10.035, 7.109, 8.444], [0.514, 3.797, 8.629], [5.341, 5.134, 3.868], [9.417, 7.605, 0.514], [5.908, 4.808, 6.161], [8.205, 8.714, 3.696], [5.76, 2.444, 4.833], [6.996, 6.102, 0.142], [6.185, 10.493, 4.426], [9.206, 2.755, 1.086], [5.385, 4.762, 8.787], [3.699, 7.377, 9.803], [2.18, 10.702, 3.654], [6.273, 0.633, 7.527], [0.344, 1.245, 10.345], [2.366, 5.365, 7.857], [2.356, 7.657, 4.751], [4.898, 6.577, 1.685], [5.775, 2.244, 9.976], [2.714, 2.453, 9.62], [0.037, 3.736, 3.911], [7.438, 8.966, 6.606], [4.93, 9.204, 7.45], [3.276, 4.858, 10.454], [1.463, 3.366, 1.048], [0.061, 1.252, 2.601], [2.693, 2.616, 4.085], [9.702, 5.181, 10.422], [9.984, 6.719, 4.882], [1.111, 6.516, 10.715], [2.757, 7.871, 1.913], [7.81, 5.57, 7.947], [6.381, 3.627, 1.589]], "Si": [[9.303, 1.397, 1.954], [10.426, 6.312, 0.684], [5.617, 2.49, 0.784], [6.779, 5.385, 4.706], [2.881, 3.369, 0.236], [2.244, 1.133, 4.784], [6.541, 4.628, 7.702]], "Sn": [[10.213, 3.064, 10.175], [9.472, 5.214, 3.721], [4.284, 3.687, 5.221], [8.31, 6.657, 9.511], [3.72, 6.651, 3.492]], "Zn": [[4.296, 0.835, 7.365], [9.464, 0.151, 9.84], [4.109, 9.955, 4.39], [0.554, 8.157, 4.288], [5.706, 7.616, 0.007], [10.349, 0.309, 6.729], [6.428, 1.389, 3.388], [0.661, 5.8, 8.838], [7.357, 0.048, 5.846], [7.514, 2.663, 5.793], [10.051, 1.949, 4.473]]}}, "run_times": ["melt and quench on the learned potential PET-MAD-S 1.6 (with VASP's single points, to correct its pressure), 6 runs (100 to 103 atoms): 2,108 to 3,982 s each on 16 vCPUs (AMD EPYC, Intel Xeon).", "r²SCAN+rVV10 relaxation in VASP, 6 runs (100 to 103 atoms): 628 to 2,764 s each on 16 vCPUs (AMD EPYC, Intel Xeon).", "r²SCAN response to a field in VASP, 4 runs (100 to 103 atoms): 1,580 to 3,477 s each on 16 vCPUs (AMD EPYC, Intel Xeon).", "r²SCAN+rVV10 force constants in VASP, 4 runs (100 to 103 atoms): 1,153 to 1,559 s each on 16 vCPUs (Intel Xeon).", "r²SCAN+rVV10 elastic constants in VASP, 6 runs (100 to 103 atoms): 2,111 to 3,110 s each on 16 vCPUs (AMD EPYC, Intel Xeon).", "HSE06 levels in VASP, 4 runs (100 to 103 atoms): 311 to 396 s each on 16 vCPUs (AMD EPYC, Intel Xeon).", "r²SCAN optical spectrum in VASP, 4 runs (100 to 103 atoms): 1,312 to 1,924 s each on 16 vCPUs (AMD EPYC, Intel Xeon).", "r²SCAN response to a field in VASP (again, by damped steps, as the Born charges had missed their sum rule) (103 atoms): 1,944 s on 16 vCPUs (Intel Xeon)."]}